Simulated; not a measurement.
{"material": "amorphous SiO₂/largely crystalline HfO₂ with an oxide layer of 50% Ca and 50% Sr", "family": "dipole layers between amorphous silica and largely crystalline hafnia", "design": {"dopant": "Sr", "codopant": "Ca", "share": 50}, "added_cations_1e14_per_cm2": {"Ca": 3.63, "Sr": 3.63}, "method": "Learned potentials made this structure. NEP89 quenched the two films, and PET-MAD relaxed them, and then, with every mass set to 25 u, melted the middle of the stack at 5000 K, held it at 3200 K for 4.5 ps, cooled it to 1400 K in 9 ps and then to 100 K, and relaxed it. r²SCAN at 500 eV (PAW, Γ point, dipole correction) then relaxed it for up to 12 steps, towards 0.12 eV/Å. Atoms tagged 0 stayed where the potentials put them, and those tagged 2 moved as one body. The undoped stacks' and crystalline oxides' values were calculated beforehand in the DFT code, with the same PAW files. A threshold shift is the vacuum step of a blank, which is the same stack with a layer of HfO₂, less this stack's.", "check_against_measurements": "This method missed its check: for six elements, differences between mean shifts were 0.32 V off, where 0.25 was allowed and predicting no change gives 0.44. That supports a large change's direction, and not its size. The other quantities are unchecked. No measured shift was compared for Ca. Measured with Sr alone, in other stacks: the most negative of five caps of unknown dose (Kirsch et al., Applied Physics Letters, 2008), whose shifts were 0.25 to 0.6 V in size (Sivasubramani et al., VLSI Symposium 2007).", "limits": "There is no silicon channel, gate metal or fixed charge, and the layer was put at the interface by hand. The potentials have no explicit long-range electrostatics. PET-MAD's energies favour large dipoles more than r²SCAN's do, so it probably exaggerates differences between layers. The slab's free faces can set its gap. The melt's height is fixed by an assumed volume for each oxide, which the added thickness mostly repeats.", "note": "This is one small glass. Its step scatters from glass to glass by 0.6 to 1.2 V, depending on the layer, so only the mean of many is a prediction. A state's shares are as the DFT code divides it among the atoms, and another division would give other shares.", "zero_of_the_shifts": "The blank only adds HfO₂ to HfO₂, which should shift nothing, yet its vacuum step lies 0.26 ± 0.05 V from that of the stack with no layer, for an unknown cause. So the zero of these shifts is unsure by about that much, and those from the blank were mostly more negative than the measured ones.", "threshold_shift_of_all_cells_V": {"mean": -1.178, "standard_error": 0.075, "cells": 127, "mean_from_the_stack_with_no_layer": -0.917}, "r2SCAN": {"vacuum_step_hafnia_less_silica_eV": -1.982, "slab_gap_eV": 3.546, "highest_filled_state_shares": {"O": 0.94, "Si": 0.05, "Hf": 0.0, "Sr": 0.0, "Ca": 0.01}, "lowest_empty_state_shares": {"O": 0.4, "Si": 0.0, "Hf": 0.6, "Sr": 0.0, "Ca": 0.0}, "threshold_shift_V": 0.463, "largest_force_left_eV_per_angstrom": 0.096, "dopants": {"Ca": {"effective_coordination_number": 4.66, "oxygen_bond_angstrom": 2.301, "share_of_its_oxygens_on_Si": 0.5, "share_of_its_oxygens_on_Hf": 0.67}, "Sr": {"effective_coordination_number": 5.35, "oxygen_bond_angstrom": 2.554, "share_of_its_oxygens_on_Si": 0.74, "share_of_its_oxygens_on_Hf": 0.32}}, "Si_O_Si_bridges": 41, "oxygens_on_one_Si": 13, "O_O_bonds": 0}, "structure_from_the_learned_potentials": {"cell_angstrom": [10.5, 10.5, 29.0], "elements": "O Si O Si O O O Si O O Si Si O O Si Si O Si O Si O O O O O O Si O O Si Si O Si O O O O O O O O O Si O Si Si Si Si O O O O O O O O Si Si O O O O Si Si O O Si O O O O Si O O Hf O Hf O O O O O O O Hf Hf O Hf O O O O O O O O O O O Hf O Hf O O O Hf Hf O Hf O Hf O O O O Hf O O O O O Hf Hf Hf O Hf O Hf O O O O O Hf Hf O Hf Hf Hf O Hf O Hf O O Sr O Ca Ca Sr O Ca O O Sr O Sr O O Ca", "tags": "1001101011100111000101100011100111001000000110010111100010001011001111101211211111111112221221112222222121112221222121212221111122212112222111221111111111111111", "positions_angstrom": [[8.303, 9.429, 16.153], [8.084, 5.656, 6.63], [2.458, 1.23, 7.826], [0.401, 1.378, 11.95], [4.265, 6.535, 9.981], [4.621, 7.228, 5.535], [2.484, 2.866, 9.949], [8.967, 0.831, 7.214], [1.996, 7.169, 14.118], [6.398, 8.93, 11.044], [3.023, 2.805, 11.534], [7.81, 8.662, 6.831], [7.625, 8.585, 8.464], [7.92, 6.283, 10.615], [0.729, 7.477, 15.097], [7.309, 9.285, 9.853], [8.011, 5.58, 8.258], [2.859, 3.557, 5.797], [8.404, 7.239, 6.303], [5.892, 7.285, 13.667], [5.014, 1.647, 7.272], [7.848, 10.079, 13.738], [0.32, 4.394, 13.059], [6.356, 9.006, 6.199], [0.539, 3.223, 7.994], [4.599, 8.04, 7.998], [6.065, 2.438, 11.311], [9.762, 4.631, 10.348], [6.274, 4.034, 11.267], [5.016, 5.669, 5.949], [3.93, 6.607, 8.424], [7.192, 1.69, 12.287], [1.268, 7.356, 9.334], [3.144, 4.177, 12.313], [9.648, 1.973, 6.265], [4.716, 5.544, 7.527], [0.635, 0.229, 10.857], [10.43, 6.488, 8.982], [6.643, 5.344, 5.865], [5.637, 10.237, 8.788], [2.336, 6.854, 8.182], [2.965, 3.714, 7.408], [6.07, 1.26, 8.419], [9.921, 2.526, 11.419], [7.176, 5.303, 11.68], [10.417, 3.417, 6.476], [4.815, 8.59, 6.469], [8.419, 8.831, 14.646], [9.85, 0.458, 8.508], [8.867, 9.584, 10.354], [6.15, 6.166, 12.538], [1.909, 1.849, 12.346], [1.77, 7.313, 10.828], [3.967, 4.629, 5.202], [7.546, 1.38, 7.772], [0.984, 8.976, 9.074], [8.274, 1.118, 13.405], [3.644, 0.997, 6.684], [3.87, 9.921, 6.254], [9.304, 4.615, 6.245], [4.504, 2.029, 11.649], [1.226, 3.705, 5.493], [9.048, 5.804, 9.5], [9.834, 4.096, 11.863], [8.76, 9.914, 6.426], [3.258, 1.998, 5.437], [10.326, 9.976, 9.671], [8.231, 1.949, 14.793], [6.242, 2.1, 9.762], [8.376, 4.588, 12.559], [9.951, 8.345, 14.407], [2.073, 2.758, 8.36], [4.711, 8.242, 13.186], [3.103, 9.049, 21.976], [5.707, 5.809, 16.754], [8.345, 7.731, 20.107], [1.351, 7.935, 22.262], [8.359, 10.372, 19.863], [4.741, 4.117, 16.466], [1.18, 10.255, 19.91], [10.119, 10.17, 17.982], [8.173, 5.171, 19.786], [3.035, 1.889, 18.091], [1.246, 7.411, 19.877], [1.247, 3.302, 18.083], [1.098, 8.816, 18.319], [4.876, 10.431, 19.738], [10.101, 0.022, 23.365], [8.35, 4.12, 23.791], [4.849, 4.119, 23.798], [6.775, 7.562, 17.949], [8.353, 1.314, 23.74], [1.353, 9.374, 23.788], [6.569, 2.433, 18.094], [10.332, 4.7, 18.564], [4.886, 9.788, 16.29], [10.1, 9.05, 21.975], [8.35, 9.372, 23.791], [4.85, 6.562, 23.741], [3.102, 5.269, 23.367], [10.098, 1.272, 21.78], [3.103, 0.019, 23.367], [1.348, 6.563, 23.734], [8.315, 2.437, 20.147], [1.347, 1.315, 23.737], [10.03, 1.014, 19.679], [8.358, 9.01, 18.264], [7.581, 4.845, 16.923], [6.601, 0.02, 23.367], [3.103, 3.8, 21.976], [8.349, 2.684, 22.265], [2.999, 9.45, 18.422], [6.597, 3.8, 21.977], [3.103, 1.273, 21.785], [4.851, 9.37, 23.794], [9.939, 6.348, 19.641], [6.596, 6.523, 21.785], [1.054, 3.03, 16.143], [6.598, 9.051, 21.975], [1.24, 2.342, 20.013], [10.1, 6.522, 21.78], [8.35, 7.935, 22.264], [6.599, 5.268, 23.369], [3.0, 0.7, 19.715], [5.014, 7.724, 20.108], [8.313, 3.687, 18.432], [6.711, 10.227, 18.086], [4.494, 3.365, 18.312], [1.354, 4.121, 23.79], [3.102, 6.523, 21.783], [4.854, 1.313, 23.743], [5.449, 5.152, 18.873], [8.352, 6.561, 23.735], [6.621, 6.537, 19.738], [4.978, 8.996, 18.088], [10.102, 3.798, 21.975], [4.851, 7.932, 22.266], [1.352, 2.684, 22.263], [10.102, 5.269, 23.364], [1.338, 8.552, 16.254], [6.584, 1.074, 19.677], [4.232, 7.169, 17.372], [4.85, 2.682, 22.267], [6.599, 1.274, 21.783], [9.878, 7.584, 18.081], [9.154, 4.528, 14.985], [5.247, 6.469, 14.938], [6.585, 0.69, 16.078], [3.596, 8.286, 15.263], [4.161, 9.059, 10.425], [9.763, 2.237, 18.002], [3.32, 6.36, 11.982], [7.375, 7.655, 14.28], [9.952, 0.879, 13.21], [2.16, 4.588, 14.602], [0.265, 6.064, 15.669], [10.43, 0.873, 15.825], [4.864, 2.465, 20.142], [2.791, 4.474, 18.519], [3.3, 6.396, 19.457]]}, "structure_after_r2SCAN": {"cell_angstrom": [10.5, 10.5, 29.0], "elements": "O Si O Si O O O Si O O Si Si O O Si Si O Si O Si O O O O O O Si O O Si Si O Si O O O O O O O O O Si O Si Si Si Si O O O O O O O O Si Si O O O O Si Si O O Si O O O O Si O O Hf O Hf O O O O O O O Hf Hf O Hf O O O O O O O O O O O Hf O Hf O O O Hf Hf O Hf O Hf O O O O Hf O O O O O Hf Hf Hf O Hf O Hf O O O O O Hf Hf O Hf Hf Hf O Hf O Hf O O Sr O Ca Ca Sr O Ca O O Sr O Sr O O Ca", "tags": "1001101011100111000101100011100111001000000110010111100010001011001111101211211111111112221221112222222121112221222121212221111122212112222111221111111111111111", "positions_angstrom": [[7.754, 9.493, 16.054], [8.084, 5.656, 6.63], [2.458, 1.23, 7.826], [0.165, 1.372, 11.924], [4.265, 6.506, 9.974], [4.621, 7.228, 5.535], [2.387, 2.876, 9.959], [8.967, 0.831, 7.214], [1.523, 7.214, 14.081], [6.307, 8.909, 11.01], [2.812, 2.801, 11.563], [7.81, 8.662, 6.831], [7.625, 8.585, 8.464], [7.828, 6.319, 10.573], [0.258, 7.548, 15.04], [7.177, 9.328, 9.8], [8.011, 5.58, 8.258], [2.859, 3.557, 5.797], [8.404, 7.239, 6.303], [5.572, 7.318, 13.538], [5.014, 1.647, 7.272], [7.495, 10.146, 13.602], [-0.011, 4.209, 13.124], [6.356, 9.006, 6.199], [0.539, 3.223, 7.994], [4.599, 8.04, 7.998], [5.847, 2.531, 11.252], [9.731, 4.704, 10.395], [6.008, 4.129, 11.136], [5.016, 5.669, 5.949], [3.93, 6.607, 8.424], [6.964, 1.817, 12.233], [1.259, 7.362, 9.317], [2.877, 4.15, 12.388], [9.648, 1.973, 6.265], [4.716, 5.544, 7.527], [0.489, 0.161, 10.924], [10.43, 6.488, 8.982], [6.643, 5.344, 5.865], [5.637, 10.237, 8.788], [2.336, 6.854, 8.182], [2.965, 3.714, 7.408], [6.07, 1.26, 8.419], [9.713, 2.489, 11.271], [6.975, 5.353, 11.565], [10.417, 3.417, 6.476], [4.815, 8.59, 6.469], [7.998, 8.917, 14.557], [9.85, 0.458, 8.508], [8.751, 9.627, 10.32], [5.95, 6.202, 12.447], [1.679, 1.841, 12.327], [1.78, 7.329, 10.805], [3.967, 4.629, 5.202], [7.546, 1.38, 7.772], [0.984, 8.976, 9.074], [7.971, 1.18, 13.352], [3.644, 0.997, 6.684], [3.87, 9.921, 6.254], [9.304, 4.615, 6.245], [4.319, 2.078, 11.652], [1.226, 3.705, 5.493], [9.021, 5.842, 9.507], [9.597, 4.026, 11.838], [8.76, 9.914, 6.426], [3.258, 1.998, 5.437], [10.252, 9.942, 9.669], [7.852, 1.954, 14.767], [6.107, 2.134, 9.738], [8.116, 4.545, 12.446], [9.536, 8.476, 14.338], [2.073, 2.758, 8.36], [4.396, 8.257, 13.002], [2.432, 9.047, 21.85], [5.129, 5.832, 16.606], [7.684, 7.756, 19.984], [0.68, 7.933, 22.135], [7.722, 10.398, 19.747], [4.088, 4.178, 16.316], [0.56, 10.294, 19.809], [9.506, 10.201, 17.893], [7.519, 5.204, 19.644], [2.379, 1.92, 17.964], [0.597, 7.43, 19.782], [0.62, 3.356, 18.002], [0.478, 8.849, 18.234], [4.262, 10.447, 19.614], [9.431, 0.02, 23.238], [7.679, 4.117, 23.664], [4.178, 4.117, 23.672], [6.155, 7.577, 17.818], [7.682, 1.311, 23.613], [0.682, 9.371, 23.662], [5.924, 2.458, 17.957], [9.692, 4.738, 18.462], [4.291, 9.872, 16.165], [9.43, 9.047, 21.849], [7.679, 9.369, 23.664], [4.18, 6.56, 23.614], [2.432, 5.267, 23.24], [9.427, 1.27, 21.653], [2.432, 0.016, 23.241], [0.677, 6.561, 23.607], [7.653, 2.46, 20.019], [0.676, 1.313, 23.61], [9.398, 1.039, 19.559], [7.737, 9.041, 18.146], [6.977, 4.853, 16.786], [5.93, 0.018, 23.24], [2.433, 3.797, 21.849], [7.678, 2.682, 22.138], [2.387, 9.476, 18.342], [5.926, 3.798, 21.851], [2.432, 1.27, 21.658], [4.181, 9.368, 23.667], [9.282, 6.381, 19.519], [5.925, 6.521, 21.658], [0.473, 3.121, 16.067], [5.928, 9.049, 21.848], [0.584, 2.381, 19.913], [9.43, 6.519, 21.654], [7.679, 7.933, 22.138], [5.929, 5.266, 23.242], [2.388, 0.728, 19.593], [4.36, 7.74, 19.972], [7.684, 3.708, 18.31], [6.095, 10.257, 17.954], [3.861, 3.391, 18.163], [0.683, 4.119, 23.664], [2.431, 6.52, 21.656], [4.184, 1.311, 23.616], [4.817, 5.17, 18.725], [7.681, 6.558, 23.608], [5.967, 6.563, 19.609], [4.353, 9.035, 17.938], [9.431, 3.795, 21.849], [4.18, 7.93, 22.139], [0.682, 2.681, 22.137], [9.431, 5.267, 23.237], [0.829, 8.624, 16.203], [5.949, 1.095, 19.542], [3.644, 7.213, 17.172], [4.179, 2.68, 22.141], [5.929, 1.272, 21.656], [9.254, 7.618, 17.97], [8.752, 4.486, 14.942], [4.826, 6.498, 14.757], [6.049, 0.741, 15.951], [3.161, 8.338, 15.032], [4.054, 9.057, 10.449], [9.143, 2.272, 17.887], [3.255, 6.248, 11.898], [6.99, 7.715, 14.222], [9.652, 0.968, 13.185], [1.775, 4.667, 14.628], [-0.266, 6.155, 15.603], [9.992, 0.91, 15.767], [4.184, 2.47, 20.0], [2.173, 4.512, 18.408], [2.655, 6.44, 19.308]]}, "run_times": ["melt and quench of 2 cells with the learned potential PET-MAD, 64 runs (160 atoms): 1,929 to 5,325 s each on 4 vCPUs (AMD EPYC, Intel Xeon).", "r²SCAN relaxation, 127 runs (160 atoms): 106 to 887 s each on 16 vCPUs (AMD EPYC, Intel Xeon).", "HSE06 single point, 4 runs (160 atoms): 398 to 723 s each on 16 vCPUs (AMD EPYC, Intel Xeon)."]}